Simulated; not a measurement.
{"formula": "CaEuCl4", "space_group": "Cmmm", "property": "band gap", "method": {"name": "HSE06, without phonons or spin–orbit coupling", "program": "our DFT code", "known_error": "In our tests on three rock-salt chalcogenides of divalent europium, HSE06's gap was 1 to 1.5 eV narrower than the measured one, and we have no test on its other compounds."}, "notes": ["With divalent europium this gap depends on the code: VASP's is usually about 0.3 eV narrower than our DFT code's.", "HSE06 with spin–orbit coupling isn't set up here for magnets.", "The remaining notes are on the crystal's structure and ground state.", "r²SCAN can make the volume of a compound of divalent Eu 5% too small.", "r²SCAN puts europium's filled 4f states too high, so the real gap may be much wider than r²SCAN's.", "r²SCAN+rVV10 can choose the wrong magnetic order, or give one to a crystal that really has none."], "caution": "The crystal's structure or ground state is in some doubt; see the notes after the results.", "structure": {"cell": {"a": 9.203, "b": 9.205, "c": 4.252}, "sites": [["Ca", "2a", 0, 0, 0], ["Eu", "2c", 0.5, 0, 0.5], ["Cl", "4g", 0.2951, 0, 0], ["Cl", "4j", 0, 0.1901, 0.5]], "relaxed_in": "r²SCAN+rVV10", "starting_structure": "a calculated one from the Open Quantum Materials Database"}, "values": {"band_gap_eV": 3.58, "gap_type": "direct", "valence_top_at": "Γ", "conduction_bottom_at": "Γ", "least_direct_gap_eV": 3.58, "band_gap_with_spin_orbit_eV": null}, "ground_state": {"method": "r²SCAN+rVV10", "program": "our DFT code", "energy_above_hull_meV_per_atom": 58, "band_gap_eV": 1.34, "magnetic_order": "ferromagnetic", "kind_of_order_is_decided_in_this_method": false}, "notes_on_the_results": {"notes": ["Both edges belong to the majority spin.", "The remaining notes are on the crystal's structure and ground state.", "The magnetic order is undecided, since the lowest states are too close to rank with confidence.", "The gap depends on the order: in r²SCAN+rVV10 and on the same k-points, another state, with opposed spins and no net moment, has a gap that is 0.08 eV wider."]}, "run_times": {"this_property": ["Our DFT code, HSE06 single point with band energies (6 atoms, 54 k-points, bands at 8 k-points, spin-polarised): 39 s on 16 vCPUs (Intel Xeon)."]}}